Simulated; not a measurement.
{"formula": "Cs2Zn3NpF12", "space_group": "R-3m", "property": "refractive index and optical absorption", "method": {"name": "r²SCAN by independent particles, moved to HSE06's gap, without excitons, local fields, phonons or spin–orbit coupling", "program": "dft", "known_error": "We have no test on magnets, and in our tests on 54 other crystals with direct gaps over 1.2 eV, it missed the refractive index measured below the gap by 3% on average."}, "notes": ["Spin–orbit coupling, which is left out, splits a partly filled f shell, and may change the gap and this spectrum markedly.", "The onsets share the error of HSE06's gap. We have no test on such magnets, and in our tests on four magnetic dioxides of actinides HSE06 missed the measured gap by 0.3 eV on average.", "Coordinates of k are in the reciprocal axes of the conventional cell.", "The remaining notes are on the crystal's structure and ground state.", "A partly filled 5f shell has several states in r²SCAN, and a calculation can end in one that is up to 0.1 eV per atom above the lowest, with another gap and another ranking of the magnetic orders.", "The ground state's moments on neptunium are the spins alone, without the orbital moments that spin–orbit coupling brings. The real moments on neptunium, and their order, may be quite different, or they may vanish.", "r²SCAN puts the filled 5f levels of neptunium too high and the empty ones too low, so the real gap may be much wider than r²SCAN's, as it was by 1.5 to 2 eV in our tests of three dioxides.", "r²SCAN can choose the wrong magnetic order, or give one to a crystal that really has none."], "caution": "Some of these results are doubtful; see the notes after them.", "values": {"refractive_index_at_long_wavelengths": 1.48, "electronic_permittivity": 2.18, "refractive_index_at_589_nm": 1.48, "refractive_index_at_589_nm_by_polarisation": {"across c": 1.49, "along c": 1.47}, "birefringence_at_long_wavelengths": 0.015, "birefringence_at_589_nm": 0.016, "abbe_number": 83, "onset_of_direct_absorption_at_1_per_μm_eV": 6.34, "onset_above_band_gap_eV": 2.24, "onset_of_direct_absorption_at_10_per_μm_eV": 8.18, "direct_absorption_at_589_nm_per_μm": 0, "efficiency_of_an_ideal_solar_cell_0.5_μm_thick_by_direct_absorption_percent": 0.0}, "structure": {"cell": {"a": 7.475, "c": 19.408}, "sites": [["Cs", "6c", 0, 0, 0.4009], ["Zn", "9d", 0.5, 0, 0.5], ["Np", "3a", 0, 0, 0], ["F", "18h", 0.1298, 0.8702, 0.1731], ["F", "18h", 0.145, 0.855, 0.9433]], "relaxed_in": "r²SCAN", "starting_structure": "a calculated one from the Alexandria database"}, "ground_state": {"method": "r²SCAN", "program": "dft", "energy_above_hull_meV_per_atom": 38, "magnetic_order": "ferromagnetic", "kind_of_order_is_decided_in_this_method": false}, "notes_on_the_results": {"notes": ["Every transition is moved up by 2.42 eV, which makes the least direct gap 4.10 eV, as in HSE06. That is also its band gap.", "The transition across r²SCAN's least direct gap, at the zone-boundary point k = (0, 0.5, 1), is forbidden or nearly so: its Kane energy 2|p|²/m is under 0.01 eV. No transition at that point up to 3.0 eV higher has a mean Kane energy of 1 eV.", "Direct absorption that is under 1 per μm, but can still matter in a thick piece, begins at the least direct gap of 4.10 eV.", "Some polarisation reaches 1 per μm at 6.32 eV, and at 6.48 eV all of them do, a spread of 0.16 eV. By axis, it is first reached at 6.32 eV across c and 6.48 eV along c. In between, the strongest absorption falls back to 1.1 per μm, at 6.40 eV.", "Up to 11 eV, the mean ε₂, smoothed by 0.1 eV, has a peak of 1.0 at 8.5 eV.", "The shift exceeds the gap that it corrects, so the strength of the absorption near the edge is uncertain. Where that absorption is strong, the index is uncertain too, even at long wavelengths. In a magnet one shift for all transitions is crude, and those within an ion's own shell, which colour many such crystals, are missing. With Np, spin–orbit coupling could lower the edge by anything from almost nothing to about 1.2 eV, and no value from this spectrum is corrected for that. If p, d or f levels of Np form a band edge, spin–orbit coupling mixes them, which can brighten a weak or forbidden transition, though not one that parity forbids, and can shrink the spread between polarisations. r²SCAN misplaces the f levels of Np, so the transitions from or to them are unreliable.", "The remaining notes are on the crystal's structure and ground state.", "The magnetic order is undecided, since the lowest states are too close to rank with confidence. The spins lie 7.5 Å or more apart and hardly couple, so they would be paramagnetic at all but the lowest temperatures."]}, "run_times": {"this_property": ["HSE06 single point with band energies, 2 runs (18 atoms, 3×3×3 k-mesh, bands at 5 k-points, spin-polarised): 2.0 to 2.2 min each on 16 vCPUs.", "PBEsol+U single point, 2 runs (18 atoms, 2×2×2 k-mesh, spin-polarised): 16 to 21 s each on 4 vCPUs (Intel Xeon).", "PBEsol+U search for the lowest filling of the orbitals (18 atoms, 2×2×2 k-mesh, spin-polarised, light settings): 2.9 min on 4 vCPUs (Intel Xeon).", "r²SCAN single point with independent-particle optics, 2 runs (18 atoms, 128 k-points, spin-polarised): 17 s (1 k-point for the optics, 40 empty bands) and 3.4 min (75 empty bands, k·p interpolation between the k-points) on 16 vCPUs.", "Together these used 2.3 vCPU-hours."]}}